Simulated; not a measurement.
{"formula": "BaSrSiS4", "space_group": "P2_1/m", "property": "refractive index and optical absorption", "method": {"name": "r²SCAN+rVV10 by independent particles, moved to HSE06's gap, without excitons, local fields, phonons or spin–orbit coupling", "program": "dft", "known_error": "In our tests on 54 crystals with direct gaps over 1.2 eV, it missed the refractive index measured below the gap by 3% on average, while Abbe numbers were about a quarter too high, and absorption near the edge was often only half the measured."}, "notes": ["The onsets share the error of HSE06's gap. In our tests on 150 semiconductors to which it gave 1 to 4 eV, HSE06 missed the measured gap by 0.3 eV on average, and was up to about 1 eV too narrow in ionic ones.", "Coordinates of k are in the reciprocal axes of the conventional cell.", "The remaining notes are on the crystal's structure and ground state.", "The gap in r²SCAN+rVV10 is typically 20 to 30% too narrow, by our tests."], "values": {"refractive_index_at_long_wavelengths": 2.15, "electronic_permittivity": 4.62, "refractive_index_at_589_nm": 2.22, "refractive_index_at_589_nm_by_polarisation": {"along b": 2.2, "nearly perpendicular to the bc plane": 2.21, "at 9° from c": 2.25}, "birefringence_at_long_wavelengths": 0.045, "birefringence_at_589_nm": 0.049, "abbe_number": 23, "onset_of_direct_absorption_at_1_per_μm_eV": 4.35, "onset_above_band_gap_eV": 0.39, "onset_of_direct_absorption_at_10_per_μm_eV": 4.9, "direct_absorption_at_589_nm_per_μm": 0, "efficiency_of_an_ideal_solar_cell_0.5_μm_thick_by_direct_absorption_percent": 0.0}, "structure": {"cell": {"a": 6.552, "b": 6.684, "c": 8.597, "beta": 108.87}, "sites": [["Ba", "2e", 0.2116, 0.25, 0.4226], ["Sr", "2e", 0.283, 0.25, 0.9544], ["Si", "2e", 0.7088, 0.25, 0.7994], ["S", "2e", 0.8799, 0.25, 0.0546], ["S", "2e", 0.908, 0.25, 0.6467], ["S", "4f", 0.5006, 0.4998, 0.2562]], "relaxed_in": "r²SCAN+rVV10", "starting_structure": "a calculated one from the Alexandria database"}, "ground_state": {"method": "r²SCAN+rVV10", "program": "dft", "energy_above_hull_meV_per_atom": 0, "magnetic_order": "none"}, "notes_on_the_results": {"notes": ["Every transition is moved up by 0.63 eV, which makes the least direct gap 4.02 eV, as in HSE06. The band gap in HSE06 is 3.96 eV, and without phonons nothing is absorbed between the two.", "The transition across r²SCAN+rVV10's least direct gap, at the zone-boundary point k = (0.5, 0, 0), is weak: its Kane energy 2|p|²/m is 0.12 eV, as a mean over polarisations. The first transition at that point whose mean Kane energy is 1 eV or more lies 0.93 eV higher.", "Direct absorption that is under 1 per μm, but can still matter in a thick piece, begins at the least direct gap of 4.02 eV.", "Some polarisation reaches 1 per μm at 4.30 eV, and at 4.55 eV all of them do, a spread of 0.25 eV. The first polarisation lies along b and the last perpendicular to the bc plane, 90° apart.", "Up to 11 eV, the mean ε₂, smoothed, has a peak of 8.6 at 8.2 eV."]}, "run_times": {"this_property": ["HSE06 single point with band energies (14 atoms, 20 k-points, bands at 6 k-points): 21 s on 16 vCPUs (AMD EPYC).", "r²SCAN+rVV10 single point with independent-particle optics, 2 runs (14 atoms, 60 k-points): 27 s (1 k-point for the optics, 49 empty bands) and 8.3 min (85 empty bands) on 4 vCPUs (AMD EPYC).", "Together these used 41 vCPU-minutes."]}}